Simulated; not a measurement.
{"formula": "Ba4Y2Cu5PdO14", "space_group": "Pmmm", "property": "electric field gradients and quadrupole couplings", "method": {"name": "r²SCAN+U (U = 3 eV on Cu)", "program": "dft", "known_error": "In our tests on 74 crystals, none a known magnet or with a U, 83 quadrupole couplings lay typically 10% from the measured ones, but small ones can be far off, and in four salts with nearly degenerate d orbitals Fe's Mössbauer splittings were mostly 1.6 to 3 times too large."}, "notes": ["The gradients are for atoms at rest. Vzz is the tensor's principal value of largest size. A coupling is the size of eQVzz/h, for the isotope's tabulated quadrupole moment Q (Stone, IAEA, INDC(NDS)-0833, 2021). A site's number counts its element's sites in the structure's order.", "The remaining notes are on the crystal's structure and ground state.", "r²SCAN+U can choose the wrong magnetic order, or give one to a crystal that really has none."], "caution": "Some of these results are doubtful; see the notes after them.", "structure": {"cell": {"a": 3.834, "b": 3.89, "c": 23.589}, "sites": [["Ba", "2q", 0, 0, 0.0909], ["Ba", "2q", 0, 0, 0.4017], ["Y", "2q", 0, 0, 0.2466], ["Cu", "1f", 0.5, 0.5, 0], ["Cu", "2t", 0.5, 0.5, 0.1758], ["Cu", "2t", 0.5, 0.5, 0.3164], ["Pd", "1h", 0.5, 0.5, 0.5], ["O", "1b", 0.5, 0, 0], ["O", "1d", 0.5, 0, 0.5], ["O", "2r", 0, 0.5, 0.1867], ["O", "2r", 0, 0.5, 0.3071], ["O", "2s", 0.5, 0, 0.187], ["O", "2s", 0.5, 0, 0.3079], ["O", "2t", 0.5, 0.5, 0.0781], ["O", "2t", 0.5, 0.5, 0.4159]], "relaxed_in": "r²SCAN+U (U = 3 eV on Cu)", "starting_structure": "a calculated one from the Materials Project"}, "values": {"sites": {"Ba1": {"Vzz_1e21_V_per_m2": 9.22, "asymmetry": 0.95, "isotope": "137Ba", "quadrupole_coupling_size_MHz": 52.6, "highest_NQR_line_MHz": 30.0}, "Ba2": {"Vzz_1e21_V_per_m2": 8.67, "asymmetry": 0.36, "isotope": "137Ba", "quadrupole_coupling_size_MHz": 49.5, "highest_NQR_line_MHz": 25.2}, "Y": {"Vzz_1e21_V_per_m2": -1.71, "asymmetry": 0.95}, "Cu1": {"Vzz_1e21_V_per_m2": 7.19, "asymmetry": 0.62, "Vzz_axis": "along b (towards a neighbouring O)", "isotope": "63Cu", "quadrupole_coupling_size_MHz": 38.2, "highest_NQR_line_MHz": 20.3}, "Cu2": {"Vzz_1e21_V_per_m2": -10.1, "asymmetry": 0.03, "Vzz_axis": "along c", "isotope": "63Cu", "quadrupole_coupling_size_MHz": 53.9, "highest_NQR_line_MHz": 27.0}, "Cu3": {"Vzz_1e21_V_per_m2": -9.38, "asymmetry": 0.08, "Vzz_axis": "along c", "isotope": "63Cu", "quadrupole_coupling_size_MHz": 49.9, "highest_NQR_line_MHz": 25.0}, "Pd": {"Vzz_1e21_V_per_m2": null}, "O1": {"Vzz_1e21_V_per_m2": 19.8, "asymmetry": 0.36, "isotope": "17O", "quadrupole_coupling_size_MHz": 12.3, "highest_NQR_line_MHz": 3.59}, "O2": {"Vzz_1e21_V_per_m2": 11.0, "asymmetry": 0.63, "isotope": "17O", "quadrupole_coupling_size_MHz": 6.82, "highest_NQR_line_MHz": 1.92}, "O3": {"Vzz_1e21_V_per_m2": 10.5, "asymmetry": 0.23, "isotope": "17O", "quadrupole_coupling_size_MHz": 6.53, "highest_NQR_line_MHz": 1.94}, "O4": {"Vzz_1e21_V_per_m2": 10.3, "asymmetry": 0.22, "isotope": "17O", "quadrupole_coupling_size_MHz": 6.38, "highest_NQR_line_MHz": 1.9}, "O5": {"Vzz_1e21_V_per_m2": 10.6, "asymmetry": 0.23, "isotope": "17O", "quadrupole_coupling_size_MHz": 6.55, "highest_NQR_line_MHz": 1.94}, "O6": {"Vzz_1e21_V_per_m2": 10.3, "asymmetry": 0.22, "isotope": "17O", "quadrupole_coupling_size_MHz": 6.38, "highest_NQR_line_MHz": 1.9}, "O7": {"Vzz_1e21_V_per_m2": 12.6, "asymmetry": 0.2, "isotope": "17O", "quadrupole_coupling_size_MHz": 7.79, "highest_NQR_line_MHz": 2.32}, "O8": {"Vzz_1e21_V_per_m2": 10.8, "asymmetry": 0.27, "isotope": "17O", "quadrupole_coupling_size_MHz": 6.71, "highest_NQR_line_MHz": 1.99}}}, "ground_state": {"method": "r²SCAN+U", "program": "dft", "energy_above_hull_meV_per_atom": 24, "magnetic_order": "ferrimagnetic", "kind_of_order_is_decided_in_this_method": false}, "notes_on_the_results": {"notes": ["In 10²¹ V/m², Vzz comes out as +9.46 (asymmetry 0.36) at Pd. That isn't given as a value, since it's what is left of large parts that cancel, on which our codes have disagreed.", "By Löwdin's projections, Cu1's d orbitals hold 9.30 electrons, and dxy + dx²−y² − (dxz + dyz)/2 − dz² is +0.21, with z along the axis of Vzz; Cu2's d orbitals hold 9.31 electrons, and dxy + dx²−y² − (dxz + dyz)/2 − dz² is −0.53, with z along the axis of Vzz; Cu3's d orbitals hold 9.32 electrons, and dxy + dx²−y² − (dxz + dyz)/2 − dz² is −0.54, with z along the axis of Vzz. These counts move charge from anions to cations, so they compare only between sites with like neighbours, and to about 0.03 electron. A positive imbalance makes Vzz more positive, but uneven p orbitals, which aren't counted, often outweigh it.", "At Ba1, Ba2, Y, O1, O2, O3, O4, O5, O6, O7 and O8, a coarser mesh of k-points may change the gradient by up to a quarter, or by 0.04 × 10²¹ V/m² where it is small.", "The gradients are those of the magnetic state, whose order, uneven filling of the orbitals or slight distortion can give a site a gradient or an asymmetry that the structure's symmetry forbids. Where it makes a site's atoms differ, the largest is given. Vzz runs from +8.91 to +9.46 at Pd. An NQR line leaves out the hyperfine field of that order, which would split it.", "Where the asymmetry is near 1, Vzz's sign and axis say little.", "The remaining notes are on the crystal's structure and ground state.", "The magnetic order is undecided, since the runs disagree on how the lowest states rank.", "The electrons with a U may settle in several states, and this is the lowest that a search found in this cell.", "The crystal comes out as a metal with its U, which suits insulators: a U favours moments, and an order of charges or orbitals that would open a gap can be missed."]}, "run_times": {"this_property": ["r²SCAN+U single point with electric field gradients, 2 runs (52 atoms, spin-polarised): 9.4 min (72 k-points) and 16 min (196 k-points) on 16 vCPUs (Intel Xeon).", "r²SCAN+U single point (52 atoms, 196 k-points, spin-polarised): 62 min on 16 vCPUs (Intel Xeon).", "Together these used 23 vCPU-hours."]}}